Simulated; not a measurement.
{"formula": "Ag5In2Ga4", "space_group": "C2/m", "property": "plasma frequency and Fermi velocity", "method": {"name": "r²SCAN", "program": "The DFT code and BoltzTraP2 26.3.1", "known_error": "In our tests on 28 metals, its plasma frequencies missed the measured ones by 13% in the median and were mostly too high, most of all in the magnets Fe and FeSn, at 1.7 and 2.6 times the measured."}, "notes": ["BoltzTraP2 interpolated the bands from 5741 irreducible k-points. The sums over the Fermi surface are at 300 K, without spin–orbit coupling. The plasma frequency is Drude's, unscreened. All electrons are taken to have one mean free path λ, which isn't calculated. Correlations that make electrons heavier are left out."], "structure": {"cell": {"a": 11.508, "b": 5.707, "c": 7.267, "beta": 117.88}, "sites": [["Ag", "2a", 0, 0, 0], ["Ag", "8j", 0.1018, 0.2483, 0.402], ["In", "4i", 0.1601, 0, 0.7859], ["Ga", "4i", 0.2583, 0, 0.2537], ["Ga", "4i", 0.4233, 0, 0.0832]], "relaxed_in": "r²SCAN", "starting_structure": "a calculated one from the Alexandria database"}, "values": {"plasma_frequency_eV": 5.94, "rms_fermi_velocity_1e5_m_per_s": 9.02, "resistivity_times_mean_free_path_1e-16_ohm_m2": 13.4, "lowest_plasma_frequency_eV": 5.58, "highest_plasma_frequency_eV": 6.2, "resistivity_times_mean_free_path_along_best_axis_1e-16_ohm_m2": 13.0, "resistivity_times_mean_free_path_along_worst_axis_1e-16_ohm_m2": 14.2}, "ground_state": {"method": "r²SCAN", "program": "dft", "energy_above_hull_meV_per_atom": 97, "magnetic_order": "none"}, "notes_on_the_results": {"notes": ["The plasma frequency is 6.20 eV at 13° from a, 6.03 along b and 5.58 at 13° from the normal to the ab plane, with a root mean square of 5.94. On their own k-mesh, these sums have 0.32 states per eV and atom at the Fermi level.", "The resistivity times λ is 13.0 × 10⁻¹⁶ Ω m² at 2° from a, 13.1 along b and 14.2 at 2° from the normal to the ab plane, with a harmonic mean of 13.4."]}, "run_times": {"this_property": ["r²SCAN single point with band energies, 14 runs (11 atoms, 240 k-points): from 10 s (bands at 114 k-points) to 2.0 min (bands at 1,007 k-points) on 16 vCPUs, summing to 7.8 min.", "BoltzTraP2, band interpolation and Boltzmann transport, 4 runs (11 atoms, 6 bands): from 12 s (114 irreducible k-points) to 25 s (2,014 irreducible k-points) on 4 vCPUs (Intel Xeon), summing to 63 s.", "BoltzTraP2, band interpolation and Boltzmann transport (11 atoms, 6 bands, 5,741 irreducible k-points): 90 s on 32 vCPUs (Intel Xeon).", "Together these used 3.0 vCPU-hours."]}}